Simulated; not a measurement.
{"what": "Decomposition of AlCpI2 in the gas", "formula": "AlC5H5I2", "abbreviations": {"Cp": "cyclopentadienyl, C5H5"}, "about": "The first step by which one uncharged molecule falls into two, in the gas, which competes with atomic layer deposition. Routes of several steps, chains of radicals, reactions between molecules and those on surfaces weren't searched, and any of them can be far faster. The molecule is a precursor, a co-reactant or a possible by-product of a cycle that deposits a conductor, and may never have been made. Formulas show which atoms are joined, and no multiple bonds.", "method": {"program": "The DFT code, in Gaussian basis sets, with all electrons and scalar relativity (X2C), but for the values that are marked as in plane waves.", "search": "The learned potential OrbMol-v2 searched each species' shapes, conformers and spins. It also ranked the breaking of every bond outside a ring, and the usual eliminations, in which an atom or group moves through a ring of up to six to another that then leaves. It sought the saddles of up to six with low products. DFT followed the loss of each ligand from a metal, and what the potential found likeliest of the rest. Retro-ene steps, those that break two bonds of a ring, and most within one alkyl group weren't searched.", "structures": "The lowest few forms of each low spin, and the saddles, were relaxed in PBE0-D3(BJ), which also gave the harmonic vibrations. That used x2c-TZVPPall on C and H, and the energies' basis on other atoms.", "energies": "Single points on those structures, each with a search for lower electronic states, in x2c-TZVPPall (quadruple zeta from K on) with added diffuse functions, and with no counterpoise correction. Open shells are unrestricted, and so is a singlet where that lowers it. Each species has the spin that is lowest in ωB97M-V, which is the main method, and a saddle has the molecule's. ωB97M(2) is a double hybrid, which can fail badly for a partly filled d shell.", "CCSD(T)": "On restricted Hartree–Fock orbitals, in x2c-TZVPPall, plus MP2's change on going to x2c-QZVPPall with added diffuse functions. Hf to Hg instead have cc-pwCVTZ-PP and cc-pwCVQZ-PP, with core potentials. The valence is correlated, with any shells just under it. It isn't extrapolated to a complete basis.", "plane_waves": "Four functionals that are used on metals' surfaces are shown for comparison, and enter no rate. They are PAW single points on the same structures and spins, with 10 Å or more between periodic images, and cutoffs centred on 510 or 570 eV. RPBE has no dispersion, and optB88-vdW is close kin to rev-vdW-DF2, so their agreement shows little.", "thermal_terms": "An ideal gas of rigid rotors with unscaled harmonic vibrations, in one conformer. The entropy of modes under about 100 cm⁻¹ is damped by Grimme's formula. All the methods share these terms, and the spin–orbit shift.", "charges_and_bond_orders": "Intrinsic charges come from the DFT code's own form of intrinsic atomic orbitals, and bond orders are Wiberg–Mayer indices in similar orbitals.", "rates": "A channel with a saddle has transition-state theory's rate, with no tunnelling. One without is a rough ceiling, as no path was calculated: the equilibrium constant, times the rate at which its products would rejoin at every collision of hard spheres 5 Å across. That ceiling and kT/h cap every channel. A barrier to rejoining, a change of spin or the need to line up can make the real rate lower by powers of ten. Each is then slowed to 100 Pa of N2 by Lindemann and Hinshelwood's formula, with strong collisions and harmonic states. They're forward rates alone, and an error of 10 kJ/mol changes one 8-fold at 300 °C. The shared entropies' error can be tenfold too, and isn't in the spread."}, "check_against_measurements": "On 36 measured main-group bond enthalpies (nearly all to H, halogens or alkyls, and none of them to Ga or In), ωB97M-V is off by a mean of 10 kJ/mol (3.1%), and passes the marks that were set beforehand. A check on 9 measured activation energies (of β-hydride elimination from alkyls of B, Al and Ga, and of the decay of SiH4, Si2H6 and GeH4) missed its marks, as only 5 gave a saddle in PBE0. With ωB97M-V added for such saddles, 9 of the same cases give one, and ωB97M-V is off by a mean of 10 kJ/mol (6.3%), and most on Si2H6, whose saddle lies under its products. Its changes between like molecules are 83% off, and too few are clear for a verdict. Those had too few cases like this molecule's fastest channel to check it. Against 5 measured rates of silanes' and aluminium alkyls' eliminations at high pressure, the rates were off by a mean factor of 18.1 in ωB97M-V, 19.8 in PBE0-D3(BJ) and 86.0 in r²SCAN-D4. As free-energy barriers, in ωB97M-V, 8 differences between them of over 0.2 eV (0.68 on average) were 29% off, and 100% had the right sign. So ωB97M-V missed our pass mark (tenfold, with differences under 50% off and 85% right in sign). No transition metal's rate was checked, nor the slowing at low pressure.", "searched": {"starts_of_the_molecule": 28, "channels_ranked_by_the_learned_potential": 7, "saddles_sought": 1, "saddles_that_it_found": 1}, "doubts": ["Some of these results are doubtful; see the notes after them."], "channels": [{"reaction": "AlCpI2 → AlI2 + Cp", "how": "a ligand leaves the metal", "products_less_the_molecule": {"enthalpy_at_298_K_kJ_per_mol": {"ωB97M-V": 330.5, "PBE0-D3(BJ)": 315.3, "r²SCAN-D4": 299.7, "ωB97M(2)": 329.3, "CCSD(T)": 322.4}, "agreement": "They agree on its sign, and span 31 kJ/mol, or 9% of ωB97M-V's.", "the_same_in_plane_waves": {"rev-vdW-DF2": 289.3, "r²SCAN+rVV10": 303.9, "optB88-vdW": 282.6, "RPBE": 249.0}, "spin–orbit_shift_within_those_kJ_per_mol (self-consistent two-component PBE0's)": -1.0, "PBE0-D3(BJ)_entropy_at_298_K_and_1_bar_J_per_mol_K": 189}, "ceiling_on_the_forward_rate_at_300_°C": {"log10_per_s_in_100_Pa_of_N2": {"ωB97M-V": -10.5, "PBE0-D3(BJ)": -9.1, "r²SCAN-D4": -7.7, "ωB97M(2)": -10.4, "CCSD(T)": -9.7}, "in_ωB97M-V": {"at_high_pressure": {"log10_per_s": -10.5, "Arrhenius_energy_kJ_per_mol": 329, "log10_of_the_prefactor_per_s": 19.5}, "log10_of_the_share_of_10_Pa_of_this_reactant_that_this_step_alone_would_split_at_equilibrium": -8.1}}}, {"reaction": "AlCpI2 → AlCpI + I", "how": "a ligand leaves the metal", "products_less_the_molecule": {"enthalpy_at_298_K_kJ_per_mol": {"ωB97M-V": 306.2, "PBE0-D3(BJ)": 305.3, "r²SCAN-D4": 297.8, "ωB97M(2)": 313.8, "CCSD(T)": 313.1}, "agreement": "They agree on its sign, and span 16 kJ/mol, or 5% of ωB97M-V's.", "the_same_in_plane_waves": {"rev-vdW-DF2": 288.2, "r²SCAN+rVV10": 299.4, "optB88-vdW": 287.0, "RPBE": 260.0}, "spin–orbit_shift_within_those_kJ_per_mol (self-consistent two-component PBE0's)": -32.1, "PBE0-D3(BJ)_entropy_at_298_K_and_1_bar_J_per_mol_K": 139}, "ceiling_on_the_forward_rate_at_300_°C": {"log10_per_s_in_100_Pa_of_N2": {"ωB97M-V": -10.9, "PBE0-D3(BJ)": -10.9, "r²SCAN-D4": -10.2, "ωB97M(2)": -11.6, "CCSD(T)": -11.6}, "in_ωB97M-V": {"at_high_pressure": {"log10_per_s": -10.9, "Arrhenius_energy_kJ_per_mol": 306, "log10_of_the_prefactor_per_s": 16.9}, "log10_of_the_share_of_10_Pa_of_this_reactant_that_this_step_alone_would_split_at_equilibrium": -8.3}}}, {"reaction": "AlCpI2 → AlCp + I2", "how": "I moves from Al to I, in a form in which a ligand has partly or wholly let go of the metal", "products_less_the_molecule": {"enthalpy_at_298_K_kJ_per_mol": {"ωB97M-V": 295.7, "PBE0-D3(BJ)": 308.4, "r²SCAN-D4": 317.8, "ωB97M(2)": 298.8, "CCSD(T)": 306.1}, "agreement": "They agree on its sign, and span 22 kJ/mol, or 7% of ωB97M-V's.", "the_same_in_plane_waves": {"rev-vdW-DF2": 266.3, "r²SCAN+rVV10": 317.6, "optB88-vdW": 267.0, "RPBE": 248.4}, "spin–orbit_shift_within_those_kJ_per_mol (self-consistent two-component PBE0's)": -4.1, "PBE0-D3(BJ)_entropy_at_298_K_and_1_bar_J_per_mol_K": 127}, "saddle": {"notes": "It's the lowest of 24 tries with the learned potential, refined in PBE0-D3(BJ). It was followed downhill to both sides in PBE0-D3(BJ). At the saddle these bonds of the molecule are already open: Al–I (4.51 Å). So it may join an isomer of the molecule to a complex of the products. The opening's own barrier wasn't calculated, which makes the rate a ceiling for this route, and another molecule's saddle may be of another kind. In ωB97M-V's enthalpy it lies below the separate products.", "over_the_molecule": {"enthalpy_at_298_K_kJ_per_mol": {"ωB97M-V": 286.8, "PBE0-D3(BJ)": 266.2, "r²SCAN-D4": 253.3, "ωB97M(2)": 285.8, "CCSD(T)": 280.9}, "agreement": "They agree on its sign, and span 34 kJ/mol, or 12% of ωB97M-V's.", "the_same_in_plane_waves": {"rev-vdW-DF2": 229.5, "r²SCAN+rVV10": 250.9, "optB88-vdW": 229.7, "RPBE": 225.4}, "spin–orbit_shift_within_those_kJ_per_mol (self-consistent two-component PBE0's)": -6.0, "PBE0-D3(BJ)_entropy_at_298_K_and_1_bar_J_per_mol_K": -6}, "in_PBE0-D3(BJ)": {"imaginary_wavenumber_cm⁻¹": 89, "breaking": [{"bond": "Al–I", "length_Å": 2.426, "PBE0_order": 1.24}, {"bond": "Al–I", "length_Å": 4.506, "PBE0_order": 0.0}], "forming": [{"bond": "I–I", "length_Å": 3.504, "PBE0_order": 0.18}], "atoms_Å": "Al 0.000 0.000 0.000; C 1.063 -1.730 -0.789; H 0.669 -2.720 -0.588; C 1.927 -0.991 0.057; H 2.363 -1.349 0.977; C 2.093 0.309 -0.499; H 2.688 1.109 -0.085; C 1.317 0.375 -1.688; H 1.219 1.232 -2.335; C 0.677 -0.886 -1.859; H -0.006 -1.150 -2.652; I -1.987 -0.654 1.228; I -1.678 -4.113 0.758"}}, "ceiling_on_the_forward_rate_at_300_°C": {"log10_per_s_in_100_Pa_of_N2": {"ωB97M-V": -13.6, "PBE0-D3(BJ)": -11.7, "r²SCAN-D4": -12.4, "ωB97M(2)": -13.5, "CCSD(T)": -13.0}, "in_ωB97M-V": {"at_high_pressure": {"log10_per_s": -13.6, "Arrhenius_energy_kJ_per_mol": 287, "log10_of_the_prefactor_per_s": 12.6}, "log10_of_the_share_of_10_Pa_of_this_reactant_that_this_step_alone_would_split_at_equilibrium": -8.0}}}], "these_channels_together": {"conditions": "10 Pa of the vapour in 100 Pa of N2. In ωB97M-V at 300 °C the fastest is AlCpI2 → AlI2 + Cp, which has only a ceiling. It's for single molecules, with no oligomer counted.", "fastest_of_them_at_300_°C": "the same in every method", "log10_of_the_ceiling_on_the_forward_rate_per_s": {"100 °C": {"ωB97M-V": -25.8, "PBE0-D3(BJ)": -24.4, "r²SCAN-D4": -22.3, "ωB97M(2)": -26.3, "CCSD(T)": -25.4}, "200 °C": {"ωB97M-V": -16.5, "PBE0-D3(BJ)": -15.1, "r²SCAN-D4": -13.4, "ωB97M(2)": -16.6, "CCSD(T)": -15.9}, "300 °C": {"ωB97M-V": -10.3, "PBE0-D3(BJ)": -9.1, "r²SCAN-D4": -7.7, "ωB97M(2)": -10.3, "CCSD(T)": -9.7}, "400 °C": {"ωB97M-V": -6.0, "PBE0-D3(BJ)": -4.8, "r²SCAN-D4": -3.6, "ωB97M(2)": -5.9, "CCSD(T)": -5.4}}, "spread_across_methods_in_powers_of_ten": {"100 °C": 4.0, "200 °C": 3.2, "300 °C": 2.7, "400 °C": 2.3}, "°C_at_which_the_ceiling_on_the_forward_rate_reaches_0.01_per_s": {"ωB97M-V": 525, "PBE0-D3(BJ)": 490, "r²SCAN-D4": 450, "ωB97M(2)": 525, "CCSD(T)": 510}, "°C_at_which_AlCpI2 → AlI2 + Cp_alone_would_split_1%_of_10_Pa_of_its_reactant_at_equilibrium": {"ωB97M-V": 690, "PBE0-D3(BJ)": 645, "r²SCAN-D4": 600, "ωB97M(2)": 685, "CCSD(T)": 665}}, "species": [{"species": "AlCpI2", "spin_in_ωB97M-V": "singlet", "in_PBE0-D3(BJ)": {"ligands": [{"ligand": "Cp", "count": 1, "distances_Å": {"Al–C": [2.214, 2.219, 2.22, 2.232, 2.234]}, "summed_bond_order": 1.11, "intrinsic_charge_e": -0.28}, {"ligand": "I", "count": 2, "distances_Å": {"Al–I": [2.517]}, "summed_bond_order": 0.98, "intrinsic_charge_e": -0.25}], "centre's_charge_e": {"intrinsic": 0.78, "Bader": 2.27}, "dipole_moment_D": 4.06, "highest_filled_level_eV": -6.85, "orbital_gap_eV": 5.41, "zero_point_energy_kJ_per_mol": 227.3, "entropy_at_298_K_J_per_mol_K": 422, "atoms_Å": "Al 0.000 0.000 0.000; C 1.674 -0.622 -1.308; H 1.959 -1.656 -1.423; C 2.187 0.283 -0.344; H 2.888 0.043 0.439; C 1.533 1.520 -0.515; H 1.670 2.398 0.097; C 0.631 1.393 -1.608; H -0.035 2.158 -1.975; C 0.736 0.078 -2.108; H 0.140 -0.346 -2.899; I 0.146 -0.175 2.506; I -2.355 -0.664 -0.588"}}, {"species": "AlCpI", "spin_in_ωB97M-V": "doublet", "in_PBE0-D3(BJ)": {"ligands": [{"ligand": "Cp", "count": 1, "distances_Å": {"Al–C": [2.206, 2.239, 2.242, 2.343, 2.345]}, "summed_bond_order": 1.19, "intrinsic_charge_e": -0.28}, {"ligand": "I", "count": 1, "distances_Å": {"Al–I": [2.587]}, "summed_bond_order": 1.0, "intrinsic_charge_e": -0.27}], "centre's_charge_e": {"intrinsic": 0.55, "Bader": 1.53}, "atoms_Å": "Al 0.000 0.000 0.000; C 0.538 1.500 -1.576; H -0.053 2.393 -1.713; C 0.398 0.284 -2.294; H -0.354 0.075 -3.038; C 1.354 -0.622 -1.808; H 1.468 -1.650 -2.115; C 2.097 0.024 -0.786; H 2.903 -0.407 -0.213; C 1.613 1.349 -0.668; H 1.959 2.091 0.034; I -0.363 0.864 2.411"}}, {"species": "I", "spin_in_ωB97M-V": "doublet"}, {"species": "AlI2", "spin_in_ωB97M-V": "doublet", "in_PBE0-D3(BJ)": {"ligands": [{"ligand": "I", "count": 2, "distances_Å": {"Al–I": [2.493]}, "summed_bond_order": 1.17, "intrinsic_charge_e": -0.17}], "centre's_charge_e": {"intrinsic": 0.34, "Bader": 1.42}, "atoms_Å": "Al 0.000 0.000 0.000; I 1.438 1.149 1.682; I 0.292 -2.440 -0.414"}}, {"species": "Cp", "spin_in_ωB97M-V": "doublet", "in_PBE0-D3(BJ)": {"bond_lengths_Å": {"C–H": [1.08], "C–C": [1.36, 1.37, 1.42, 1.44, 1.47]}, "atoms_Å": "C 0.000 0.000 0.000; H 0.212 0.166 -1.048; C 0.111 0.969 1.029; H 0.420 1.994 0.902; C -0.247 0.355 2.200; H -0.275 0.806 3.182; C -0.596 -1.044 1.906; H -0.916 -1.769 2.640; C -0.442 -1.245 0.572; H -0.614 -2.160 0.027"}}, {"species": "AlCp", "spin_in_ωB97M-V": "singlet", "in_PBE0-D3(BJ)": {"ligands": [{"ligand": "Cp", "count": 1, "distances_Å": {"Al–C": [2.342, 2.342, 2.342, 2.343, 2.343]}, "summed_bond_order": 1.25, "intrinsic_charge_e": -0.29}], "centre's_charge_e": {"intrinsic": 0.29, "Bader": 0.79}, "atoms_Å": "Al 0.000 0.000 0.000; C 0.377 0.724 -2.195; H -0.031 0.168 -3.026; C -0.265 1.775 -1.506; H -1.249 2.164 -1.717; C 0.598 2.214 -0.479; H 0.390 2.998 0.232; C 1.773 1.434 -0.534; H 2.621 1.518 0.128; C 1.637 0.513 -1.595; H 2.361 -0.231 -1.885"}}, {"species": "I2", "spin_in_ωB97M-V": "singlet", "in_PBE0-D3(BJ)": {"bond_lengths_Å": {"I–I": [2.65]}, "atoms_Å": "I 0.000 0.000 0.000; I 1.816 1.906 -0.337"}}], "relaxed_again_in_plane_waves": {"method": "From the same search, relaxed in rev-vdW-DF2 with the spin held, and with vibrations by finite differences. Its entropy is harmonic, at 1 bar, with softer modes raised to 50 cm⁻¹.", "species": [{"species": "AlCpI2", "in_rev-vdW-DF2": {"spin": "singlet", "entropy_at_298_K_J_per_mol_K": 428, "wavenumbers_cm⁻¹_(imaginary_as_negative)": "-9 79 81 136 182 189 244 354 446 600 601 786 796 815 843 844 885 887 1001 1006 1056 1056 1116 1247 1344 1345 1416 1422 3142 3143 3153 3162 3168"}}]}, "notes_on_the_results": {"doubts": ["The DFT code warned of the saddle of AlCpI2 → AlCp + I2 in ωB97M-V (changed spin), so that method's value is less sure.", "The DFT code warned of the saddle of AlCpI2 → AlCp + I2 in ωB97M(2) (changed spin), so that method's value is less sure.", "The DFT code warned of the saddle of AlCpI2 → AlCp + I2 in r²SCAN-D4 (changed spin), so that method's value is less sure."]}, "run_times": ["search over shapes, conformers and spins, with the learned potential OrbMol-v2, 6 runs (2 to 13 atoms): 8 to 35 s each on 4 vCPUs (AMD EPYC, Intel Xeon).", "rev-vdW-DF2 relaxations and vibrations in plane waves, in the DFT code (13 atoms): 800 s on 8 vCPUs (AMD EPYC).", "single points in four functionals in plane waves, in the DFT code, 9 runs (1 to 13 atoms): 67 to 716 s each on 8 vCPUs (AMD EPYC).", "PBE0-D3(BJ) relaxations and vibrations, in the DFT code, 2 runs (12 to 13 atoms): 204 to 315 s each on 8 vCPUs (AMD EPYC).", "single points in four functionals, with PBE0's charges and bond orders, in the DFT code, 3 runs (12 to 13 atoms): 79 to 362 s each on 8 vCPUs (AMD EPYC).", "survey of the ways to fall apart, with the learned potential OrbMol-v2 (13 atoms): 53 s on 4 vCPUs (AMD EPYC).", "PBE0 single points without and with spin–orbit coupling, in the DFT code, 2 runs (13 atoms): 11 to 143 s each on 8 vCPUs (AMD EPYC).", "CCSD(T) in a triple-zeta basis, and MP2 in a quadruple-zeta one, in the DFT code, 4 runs (11 to 13 atoms): 16 to 578 s each on 16 vCPUs (AMD EPYC).", "PBE0 single points without and with spin–orbit coupling, in the DFT code, 6 runs (1 to 12 atoms): 5 to 56 s each on 4 vCPUs (AMD EPYC).", "PBE0-D3(BJ) relaxations and vibrations, in the DFT code, 5 runs (1 to 11 atoms): 8 to 340 s each on 4 vCPUs (AMD EPYC).", "single points in four functionals, with PBE0's charges and bond orders, in the DFT code, 5 runs (1 to 11 atoms): 8 to 62 s each on 4 vCPUs (AMD EPYC).", "CCSD(T) in a triple-zeta basis, and MP2 in a quadruple-zeta one, in the DFT code (1 atoms): 5 s on 4 vCPUs (AMD EPYC).", "CCSD(T) in a triple-zeta basis, and MP2 in a quadruple-zeta one, in the DFT code, 3 runs (2 to 10 atoms): 7 to 84 s each on 8 vCPUs (AMD EPYC).", "search for a saddle point, with the learned potential OrbMol-v2 (13 atoms): 132 s on 4 vCPUs (Intel Xeon).", "PBE0-D3(BJ) saddle search and vibrations, in the DFT code (13 atoms): 1,510 s on 8 vCPUs (AMD EPYC)."]}